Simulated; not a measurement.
{"formula": "NaPF6", "space_group": "Fm-3m", "property": "band gap under pressure", "method": {"name": "r²SCAN, from cells of slightly less and more volume with the shape and atoms relaxed, at 0 K", "program": "dft", "known_error": "In our tests of r²SCAN on nine mostly stiff crystals without moments, the gap's dE/d ln V was on average 1.0 eV from the measured one and its dE/dP 7 meV per GPa, though a soft crystal's error per GPa can be many times that."}, "notes": ["The remaining notes are on the crystal's structure and ground state.", "A real form can lie above another if it is made at high pressure or temperature. DFT can also misrank two forms, as r²SCAN puts rutile above anatase, and hcp Co above bcc.", "The gap of a halide in r²SCAN is typically 25 to 35% too narrow, by our tests."], "caution": "The crystal's structure or ground state is in some doubt; see the notes after the results.", "values": {"gap_slope_with_pressure_meV_per_GPa": 125, "gap_slope_with_log_volume_eV": -3.37, "least_direct_gap_slope_with_log_volume_eV": -3.37, "hydrostatic_bulk_modulus_GPa": 27.0}, "structure": {"cell": {"a": 7.759}, "sites": [["Na", "4a", 0, 0, 0], ["P", "4b", 0.5, 0.5, 0.5], ["F", "24e", 0.292, 0, 0]], "relaxed_in": "r²SCAN", "starting_structure": "a measured one from the Crystallography Open Database"}, "ground_state": {"method": "r²SCAN", "program": "dft", "energy_above_hull_meV_per_atom": 8, "band_gap_eV": 8.4, "magnetic_order": "none"}, "notes_on_the_results": {"notes": ["With 2% less and more volume (steps of 0.02 in ln V), and the shape and atoms relaxed, the pressure changes by +0.58 and −0.50 GPa, which is a bulk modulus of 27.0 GPa.", "The r²SCAN gap changes by +69 meV when squeezed and by −66 meV when stretched, so dE/d ln V is −3.37 eV and dE/dP is 125.0 meV per GPa.", "The gap stays direct, so the least direct gap has nearly the same slope.", "The remaining notes are on the crystal's structure and ground state.", "Its volume ends 6% larger than in the measured structure from which it began, which is beyond the usual error.", "The crystal lies 8 meV per atom above another structure of this formula, one built by analogy with a form of NaAsF₆, in space group R-3."]}, "run_times": {"this_property": ["r²SCAN relaxation in a fixed cell, 3 runs (8 atoms, 7×7×7 k-mesh): from 7 s (1 step) to 10 s (3 steps) on 4 vCPUs (AMD EPYC), summing to 26 s.", "r²SCAN single point with band energies, 3 runs (8 atoms, bands at 20 k-points): from 5 s (5×5×5 k-mesh) to 6 s (4×4×4 k-mesh) on 4 vCPUs (AMD EPYC), summing to 17 s.", "Together these used 2.9 vCPU-minutes."]}}